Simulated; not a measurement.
{"formula": "Tl2U2HfSe6", "space_group": "C2/m", "property": "electric field gradients and quadrupole couplings", "method": {"name": "r²SCAN+rVV10", "program": "dft", "known_error": "In our tests on 74 crystals, none a known magnet or with a U, 83 quadrupole couplings lay typically 10% from the measured ones, but small ones can be far off, and in four salts with nearly degenerate d orbitals Fe's Mössbauer splittings were mostly 1.6 to 3 times too large."}, "notes": ["The gradients are for atoms at rest. Vzz is the tensor's principal value of largest size. A coupling is the size of eQVzz/h, for the isotope's tabulated quadrupole moment Q (Stone, IAEA, INDC(NDS)-0833, 2021). A site's number counts its element's sites in the structure's order.", "Spin–orbit coupling is left out, which can move the gradients at and beside Tl, U and Hf. In our tests it moved some heavy elements' by next to nothing, and Bi's in Bi₂Se₃ by over half.", "We haven't compared a gradient at Tl with measurement, so the known error doesn't cover it.", "The gradients are those of the magnetic state, whose order, uneven filling of the orbitals or slight distortion can give a site a gradient or an asymmetry that the structure's symmetry forbids. Where it makes a site's atoms differ, the largest is given. An NQR line leaves out the hyperfine field of that order, which would split it.", "The remaining notes are on the crystal's structure and ground state.", "A partly filled 5f shell has several states in r²SCAN, and a calculation can end in one that is up to 0.1 eV per atom above the lowest, with another gap and another ranking of the magnetic orders.", "The ground state's moments on uranium are the spins alone, without the orbital moments that spin–orbit coupling brings. The real moments on uranium, and their order, may be quite different, or they may vanish.", "r²SCAN puts the filled 5f levels of uranium too high and the empty ones too low, so the real gap may be much wider than r²SCAN's.", "With spin–orbit coupling a gap in r²SCAN+rVV10 is usually too narrow, so it needn't be nearer the real one than the gap without.", "r²SCAN+rVV10 can choose the wrong magnetic order, or give one to a crystal that really has none."], "caution": "Some of these results are doubtful; see the notes after them.", "structure": {"cell": {"a": 7.105, "b": 12.203, "c": 8.078, "beta": 107.58}, "sites": [["Tl", "4g", 0, 0.1723, 0], ["U", "4h", 0, 0.3332, 0.5], ["Hf", "2c", 0, 0, 0.5], ["Se", "4i", 0.237, 0, 0.2928], ["Se", "8j", 0.2273, 0.1543, 0.7056]], "relaxed_in": "r²SCAN+rVV10", "starting_structure": "a calculated one from the Alexandria database"}, "values": {"sites": {"Tl": {"Vzz_1e21_V_per_m2": -5.57, "asymmetry": 0.12}, "U": {"Vzz_1e21_V_per_m2": null}, "Hf": {"Vzz_1e21_V_per_m2": -3.75, "asymmetry": 0.29, "Vzz_axis": "at 58° to its shortest bond (to Se)", "isotope": "177Hf", "quadrupole_coupling_size_MHz": 306, "highest_NQR_line_MHz": 65.0}, "Se1": {"Vzz_1e21_V_per_m2": 2.7, "asymmetry": 0.31}, "Se2": {"Vzz_1e21_V_per_m2": 5.56, "asymmetry": 0.89}}}, "ground_state": {"method": "r²SCAN+rVV10", "program": "dft", "energy_above_hull_meV_per_atom": 44, "magnetic_order": "ferromagnetic", "kind_of_order_is_decided_in_this_method": false}, "notes_on_the_results": {"notes": ["In 10²¹ V/m², Vzz comes out as +8.35 (asymmetry 0.04) at U. That isn't given as a value, since the f shell may be partly filled, and this calculation can't be relied on for which of its orbitals are filled.", "Where the asymmetry is near 1, Vzz's sign and axis say little.", "The remaining notes are on the crystal's structure and ground state.", "The magnetic order is undecided, since an order that lay near or below parallel spins in rougher runs has no final run on this structure."]}, "run_times": {"this_property": ["r²SCAN+rVV10 single point with electric field gradients, with its SCF unconverged (22 atoms, 72 k-points, spin-polarised): 26 min on 16 vCPUs (Intel Xeon).", "r²SCAN+rVV10 single point with electric field gradients (22 atoms, 72 k-points, spin-polarised): 21 min on 32 vCPUs (Intel Xeon).", "Together these used 18 vCPU-hours."]}}